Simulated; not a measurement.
{"formula": "TiIBr2", "space_group": "Amm2", "property": "effective masses", "method": {"name": "r²SCAN+U+rVV10 without spin–orbit coupling or phonons, as the bare bands' conductivity masses, averaged over each edge's carriers at 300 K", "program": "The DFT code and BoltzTraP2 26.3.1"}, "notes": ["A carrier's mass is the harmonic mean over directions.", "The distance to the next band is the least at one k-point, among the states within 0.1 eV of the edge.", "Spin–orbit coupling on its heavy atoms can change the masses markedly.", "Spin–orbit coupling splits a degenerate valence top, and can make the holes' density-of-states mass lighter.", "The moments are held in their order, which a real crystal may have lost at 300 K. Another order, even of nearly the same energy, can halve or double a heavy mass.", "These masses can depend strongly on the U, and with the same U two codes differed by a quarter in one of our tests. Real carriers in such a crystal may hop as small polarons, which are left out.", "The remaining notes are on the crystal's structure and ground state.", "In our tests on five chlorides and bromides, the gap in r²SCAN with a U was up to 1.5 eV too narrow.", "r²SCAN+U+rVV10 can choose the wrong magnetic order, or give one to a crystal that really has none.", "A U can give moments to a compound with one d electron that really has none, as it does the metal SrVO₃, and VO₂, whose ions really pair."], "caution": "Some of these results are doubtful; see the notes after them.", "structure": {"cell": {"a": 6.319, "b": 12.091, "c": 6.739}, "sites": [["Ti", "4c", 0.2545, 0, 0], ["I", "4d", 0, 0.1627, 0.1741], ["Br", "2a", 0, 0, 0.6981], ["Br", "2b", 0.5, 0, 0.3067], ["Br", "4e", 0.5, 0.1478, 0.8402]], "relaxed_in": "r²SCAN+U+rVV10 (U = 1.4 eV on Ti)", "starting_structure": "a calculated one from the Open Quantum Materials Database"}, "values": {"electron_mass_mₑ": 7.0, "electron_masses_by_direction_mₑ": {"along a": 3.3, "along c": 12, "along b": 28}, "electron_density_of_states_mass_mₑ": 13, "effective_density_of_conduction_states_at_300_K_per_cm3": 1.1e+21, "distance_to_the_next_conduction_band_of_its_spin_eV": 0.0, "hole_mass_mₑ": 3.3, "hole_masses_by_direction_mₑ": {"along a": 1.3, "along c": 13, "along b": 26}, "hole_density_of_states_mass_mₑ": 7.8, "effective_density_of_valence_states_at_300_K_per_cm3": 5.5e+20, "distance_to_the_next_valence_band_of_its_spin_eV": 0.0}, "ground_state": {"method": "r²SCAN+U+rVV10", "program": "dft", "energy_above_hull_meV_per_atom": 25, "magnetic_order": "antiferromagnetic"}, "notes_on_the_results": {"notes": ["Two bands of one spin meet at the conduction bottom, to within 5 meV.", "Two bands of one spin meet at the valence top, to within 5 meV.", "The magnetic cell is twice as large as the crystal's primitive cell. That folds the bands, so the next band can be the same one, brought from another wavevector."], "on_the_method": {"known_error": "We have no test on magnets or on bands as narrow as its electrons' and holes', whose masses depend strongly on the functional and the U, and whose real carriers often hop as small polarons."}}, "run_times": {"this_property": ["r²SCAN+U+rVV10 single point with band energies, 6 runs (16 atoms, 128 k-points, spin-polarised): from 12 s (bands at 1 k-point) to 4.6 min (bands at 320 k-points) on 16 vCPUs, summing to 9.6 min.", "BoltzTraP2, band interpolation and Boltzmann transport (16 atoms, 14 bands, 419 irreducible k-points): 5 s on 4 vCPUs (Intel Xeon).", "Together these used 2.6 vCPU-hours."]}}